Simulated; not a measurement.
{"material": "amorphous Hf₀.₇Ti₀.₃O₂ on 4H-SiC", "family": "amorphous insulators on GaN and silicon carbide", "design": {"channel": "4H-SiC", "host": "Hf", "guest": "Ti", "share": 0.3, "nitrogen": 0}, "what": "one cell of amorphous Hf₀.₇Ti₀.₃O₂", "formula": "Hf23Ti10O66", "method": "Quenched from the melt with the learned potential PET-MAD, which also gave the vibrations, and relaxed with its cell in r²SCAN (our DFT code). The gap with vibrations is from one snapshot, so its difference from the gap at rest is noisy. A gap is at Γ. It passes over one filled level for every 20 anions, and up to as many empty ones that are spread over fewer than ten atoms. The optical permittivity is from r²SCAN in VASP.", "check_against_measurements": {"summary": "Barriers for holes were compared with 18 photoemission values from three groups, mostly of simple oxides on GaN. A change of insulator within one group's values was 0.63 eV off, against 1.03 eV for predicting no change, but among the metal oxides alone it was hardly better than predicting no change. Barriers for electrons failed the same check (1.6 eV off, no better than no change), and oxynitrides, the interface's own dipole and the other properties are unchecked.", "properties": {"barrier for holes": {"bar": "missed, with an error in a change of 0.63 eV, where 0.5 was allowed and predicting no change gives 1.03", "least_change_taken_as_resolved": "0.65 eV"}}, "failed": {"barrier for electrons": "an error in a change of 1.63 eV, against a bar of 0.50 and 1.60 for predicting no change"}}, "caveats": ["The hybrid's gaps of these glasses can miss those of real films by about 2 eV either way. Silica's is 9.9 eV against a measured 8.9 (Afanas'ev and Stesmans, 2000), and MgO's barriers on GaN are 2.3 eV for holes and 0.1 for electrons, against a measured 1.2 and 2.8 (Supardan and colleagues, 2019)."], "caution": "Some of these results are doubtful; see the notes after them.", "quench_ps": 13.8, "partly_crystallised": false, "density_g_cm3": 7.421, "optical_permittivity_zz": 4.4, "gap_ev": {"r2scan": 3.721, "hse06": 4.944, "dielectric_dependent_pbe0": 5.491, "dielectric_dependent_pbe0_with_vibrations": 5.342}, "cations": {"Hf": {"anions_around": 6.478, "median_bond_angstrom": 2.122}, "Ti": {"anions_around": 5.1, "median_bond_angstrom": 1.894}}, "largest_force_left_ev_angstrom": 0.04, "structure_from_learned_potential": {"lattice_angstrom": [[10.967, 0.0, 0.0], [0.0, 10.967, 0.0], [0.0, 0.0, 10.967]], "sites_fractional": [["O", 0.8559, 0.0082, 0.0593], ["Hf", 0.9862, 0.5866, 0.3982], ["Hf", 0.3586, 0.7362, 0.9843], ["O", 0.402, 0.563, 0.9039], ["O", 0.784, 0.6889, 0.1145], ["O", 0.8531, 0.8974, 0.2877], ["O", 0.9309, 0.6948, 0.7232], ["Hf", 0.7876, 0.5875, 0.678], ["O", 0.5186, 0.9977, 0.4181], ["O", 0.8929, 0.1906, 0.6849], ["Hf", 0.9454, 0.8046, 0.1615], ["O", 0.7231, 0.9112, 0.8541], ["O", 0.0406, 0.6707, 0.2427], ["O", 0.5613, 0.9748, 0.6651], ["O", 0.2303, 0.3452, 0.9829], ["Hf", 0.7979, 0.4897, 0.0539], ["O", 0.5975, 0.0644, 0.0473], ["O", 0.3191, 0.4409, 0.63], ["Hf", 0.2606, 0.5947, 0.2382], ["O", 0.421, 0.8159, 0.7962], ["O", 0.491, 0.4566, 0.432], ["Hf", 0.5716, 0.0552, 0.223], ["O", 0.6072, 0.5276, 0.0492], ["O", 0.7965, 0.1822, 0.9076], ["Ti", 0.8252, 0.3254, 0.2924], ["O", 0.629, 0.5027, 0.6149], ["O", 0.1627, 0.4265, 0.1919], ["O", 0.8999, 0.4708, 0.2702], ["Ti", 0.5694, 0.5176, 0.8843], ["O", 0.2085, 0.7559, 0.8481], ["Hf", 0.2248, 0.0049, 0.1488], ["Ti", 0.7719, 0.286, 0.7699], ["O", 0.8916, 0.2459, 0.4383], ["O", 0.1096, 0.0969, 0.0444], ["O", 0.3019, 0.2481, 0.7879], ["O", 0.5492, 0.7585, 0.9839], ["O", 0.2108, 0.627, 0.0631], ["Hf", 0.0961, 0.4702, 0.0268], ["O", 0.7064, 0.1264, 0.316], ["O", 0.0041, 0.8201, 0.9935], ["O", 0.4959, 0.3959, 0.79], ["Ti", 0.7312, 0.0336, 0.9603], ["Hf", 0.0375, 0.6977, 0.8694], ["O", 0.4826, 0.1985, 0.5241], ["O", 0.4735, 0.2283, 0.2454], ["Hf", 0.6282, 0.5857, 0.447], ["Hf", 0.5623, 0.4041, 0.2529], ["O", 0.8572, 0.4143, 0.6861], ["Hf", 0.6033, 0.8202, 0.7664], ["Ti", 0.2021, 0.4058, 0.5096], ["O", 0.7332, 0.427, 0.8853], ["Hf", 0.3013, 0.4289, 0.818], ["O", 0.3902, 0.4561, 0.1998], ["O", 0.2976, 0.8944, 0.0301], ["Ti", 0.6102, 0.0679, 0.5482], ["O", 0.5246, 0.7302, 0.4614], ["O", 0.0269, 0.4565, 0.525], ["O", 0.7245, 0.7715, 0.6304], ["O", 0.2715, 0.7646, 0.3462], ["O", 0.4173, 0.7031, 0.1766], ["Ti", 0.2703, 0.8673, 0.7424], ["Hf", 0.2976, 0.2951, 0.16], ["O", 0.7692, 0.0024, 0.5224], ["Ti", 0.6147, 0.7099, 0.1296], ["O", 0.252, 0.0151, 0.4751], ["Hf", 0.0572, 0.0965, 0.6987], ["O", 0.6197, 0.5871, 0.2646], ["Hf", 0.446, 0.8244, 0.3324], ["Hf", 0.9488, 0.1719, 0.0352], ["O", 0.97, 0.9409, 0.7292], ["Hf", 0.5036, 0.3659, 0.5987], ["Hf", 0.8875, 0.8626, 0.5936], ["Hf", 0.8729, 0.0575, 0.3612], ["O", 0.1393, 0.5196, 0.8465], ["O", 0.9987, 0.7575, 0.4809], ["O", 0.1844, 0.5428, 0.4045], ["O", 0.9211, 0.184, 0.2199], ["Hf", 0.1436, 0.8743, 0.4337], ["O", 0.7186, 0.3476, 0.1547], ["O", 0.3867, 0.9932, 0.2499], ["Ti", 0.951, 0.3127, 0.5743], ["O", 0.002, 0.9965, 0.4953], ["O", 0.2147, 0.0245, 0.7839], ["O", 0.9491, 0.58, 0.9821], ["O", 0.6952, 0.3813, 0.3832], ["Hf", 0.3572, 0.1309, 0.3971], ["O", 0.6529, 0.2426, 0.6686], ["O", 0.2134, 0.8198, 0.6026], ["O", 0.815, 0.5963, 0.4898], ["O", 0.0586, 0.1912, 0.8549], ["O", 0.2864, 0.3073, 0.4204], ["O", 0.654, 0.6393, 0.8048], ["O", 0.3318, 0.1498, 0.0397], ["Ti", 0.2288, 0.1622, 0.9046], ["O", 0.1077, 0.2529, 0.5921], ["O", 0.0949, 0.9174, 0.2487], ["O", 0.5958, 0.8586, 0.2187], ["O", 0.2263, 0.1623, 0.2592], ["O", 0.9445, 0.3589, 0.0373]]}, "structure_after_r2scan": {"lattice_angstrom": [[10.927, 0.107, 0.171], [0.107, 10.82, -0.21], [0.171, -0.21, 10.682]], "sites_fractional": [["O", 0.8583, 0.9918, 0.0605], ["Hf", 0.9781, 0.5827, 0.3862], ["Hf", 0.3594, 0.7306, 0.9714], ["O", 0.4154, 0.5479, 0.9164], ["O", 0.7828, 0.6943, 0.1108], ["O", 0.8264, 0.8898, 0.2972], ["O", 0.9245, 0.7031, 0.7269], ["Hf", 0.8007, 0.5813, 0.6671], ["O", 0.5127, 0.0111, 0.421], ["O", 0.9153, 0.1862, 0.6829], ["Hf", 0.9305, 0.8102, 0.1589], ["O", 0.7513, 0.909, 0.8168], ["O", 0.0342, 0.681, 0.2404], ["O", 0.5512, 0.9723, 0.6842], ["O", 0.2388, 0.3394, 0.9888], ["Hf", 0.8048, 0.487, 0.0715], ["O", 0.602, 0.0546, 0.0424], ["O", 0.328, 0.4425, 0.6273], ["Hf", 0.2561, 0.6063, 0.2315], ["O", 0.4254, 0.7822, 0.782], ["O", 0.4851, 0.4952, 0.4329], ["Hf", 0.5671, 0.0716, 0.2258], ["O", 0.6123, 0.5328, 0.0578], ["O", 0.8051, 0.1622, 0.9035], ["Ti", 0.7996, 0.309, 0.2988], ["O", 0.6323, 0.5192, 0.6128], ["O", 0.1517, 0.4383, 0.1988], ["O", 0.8802, 0.4662, 0.2575], ["Ti", 0.5862, 0.5035, 0.883], ["O", 0.2132, 0.7545, 0.8407], ["Hf", 0.2131, 0.0015, 0.1611], ["Ti", 0.7802, 0.2705, 0.7664], ["O", 0.8921, 0.2469, 0.4389], ["O", 0.1104, 0.0792, 0.038], ["O", 0.3248, 0.2335, 0.7898], ["O", 0.5563, 0.7719, 0.9735], ["O", 0.2095, 0.6273, 0.0542], ["Hf", 0.0979, 0.4636, 0.0217], ["O", 0.7129, 0.1312, 0.3089], ["O", 0.0143, 0.8161, 0.9939], ["O", 0.5095, 0.3919, 0.7727], ["Ti", 0.7398, 0.0167, 0.9546], ["Hf", 0.043, 0.6909, 0.865], ["O", 0.465, 0.2034, 0.5407], ["O", 0.4691, 0.238, 0.2497], ["Hf", 0.6188, 0.6302, 0.4642], ["Hf", 0.5529, 0.4286, 0.2569], ["O", 0.8593, 0.407, 0.6893], ["Hf", 0.6064, 0.8093, 0.7732], ["Ti", 0.2082, 0.4271, 0.5072], ["O", 0.7301, 0.4, 0.8959], ["Hf", 0.3179, 0.4163, 0.8177], ["O", 0.3837, 0.4616, 0.1959], ["O", 0.3024, 0.8861, 0.0444], ["Ti", 0.6008, 0.069, 0.5671], ["O", 0.4921, 0.76, 0.4734], ["O", 0.0273, 0.4641, 0.5223], ["O", 0.7091, 0.7566, 0.6155], ["O", 0.2546, 0.7955, 0.3148], ["O", 0.4238, 0.6998, 0.1733], ["Ti", 0.2821, 0.8511, 0.7242], ["Hf", 0.29, 0.2959, 0.1795], ["O", 0.7592, 0.0048, 0.5323], ["Ti", 0.6118, 0.7153, 0.1249], ["O", 0.227, 0.026, 0.5088], ["Hf", 0.0894, 0.0886, 0.6789], ["O", 0.63, 0.6036, 0.2783], ["Hf", 0.437, 0.8386, 0.3249], ["Hf", 0.9533, 0.1626, 0.0279], ["O", 0.9986, 0.9411, 0.7321], ["Hf", 0.5203, 0.3758, 0.5761], ["Hf", 0.8763, 0.8762, 0.6179], ["Hf", 0.881, 0.0494, 0.3558], ["O", 0.1497, 0.5107, 0.8393], ["O", 0.9823, 0.7618, 0.4875], ["O", 0.1862, 0.5671, 0.4087], ["O", 0.9176, 0.1816, 0.2138], ["Hf", 0.1259, 0.8692, 0.4411], ["O", 0.7063, 0.3444, 0.1586], ["O", 0.3766, 0.0073, 0.2618], ["Ti", 0.9658, 0.3104, 0.5718], ["O", 0.9916, 0.0018, 0.5062], ["O", 0.2379, 0.0112, 0.7768], ["O", 0.9491, 0.5736, 0.9779], ["O", 0.6654, 0.358, 0.4], ["Hf", 0.3397, 0.135, 0.4174], ["O", 0.6649, 0.2292, 0.6581], ["O", 0.2177, 0.7971, 0.585], ["O", 0.8135, 0.5901, 0.4766], ["O", 0.0809, 0.1874, 0.8475], ["O", 0.2914, 0.3285, 0.4001], ["O", 0.6768, 0.6294, 0.8156], ["O", 0.3257, 0.1418, 0.0572], ["Ti", 0.2413, 0.1526, 0.9061], ["O", 0.1272, 0.2621, 0.5822], ["O", 0.0572, 0.9432, 0.2636], ["O", 0.5888, 0.8674, 0.2155], ["O", 0.2078, 0.1624, 0.2771], ["O", 0.9489, 0.3501, 0.0303]]}, "notes_on_the_results": {"known_limit": "Against 12 measured cases on GaN and SiC, ten of this method's conduction edges were within about 0.8 eV, as often high as low. MgO's was about 3 eV too low, and that of an oxide of Al and Ti 1.5 eV too high. So a change in the barrier for electrons between insulators was no better than predicting none. "}, "run_times": ["r²SCAN and HSE06 on the channel's crystal in our DFT code (8 atoms): 8 s on 16 vCPUs (Intel Xeon).", "melt, quench and vibrations of the glass with PET-MAD, 6 runs (99 atoms): 1,071 to 1,687 s each on 4 vCPUs (AMD EPYC, Intel Xeon).", "r²SCAN relaxation of the glass in our DFT code, 6 runs (99 atoms): 210 to 593 s each on 16 vCPUs (AMD EPYC).", "levels of the glass in our DFT code, once with HSE06 and twice with dielectric-dependent PBE0, 6 runs (99 atoms): 359 to 707 s each on 16 vCPUs (AMD EPYC, Intel Xeon).", "melt and quench of the insulator on the channel with PET-MAD, 10 runs (270 atoms): 765 to 1,961 s each on 16 vCPUs (AMD EPYC, Intel Xeon).", "r²SCAN relaxation of the stack in our DFT code, 10 runs (366 atoms): 201 to 482 s each on 16 vCPUs (AMD EPYC)."]}